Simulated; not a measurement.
{"step": "Ru(cod)(CO)3* → Ru(cyclo[CCH2CH2CHCHCH2CH2CH])(CO)3* + H*", "covered_by": "CO*, 12 in the cell, or 7.5 a nm²", "abbreviations": {"cod": "1,5-cyclooctadiene, C8H12"}, "face": "Ru(0001)", "about": "Part of a network of reactions for the thermal atomic layer deposition of Ru on itself. The slab was cut from the crystal at rev-vdW-DF2's lattice (a = 2.711, c = 4.276 Å), and is 6.4 Å thick, with its lowest 50% of atoms held. In rev-vdW-DF2's tests of this slab with Cl, CO and an adatom, a finer k-mesh than the energies' moved an energy of adsorption by up to 0.01 eV (0.5%), a wider cell (where the site was the same) by 0.01 eV (0.6%), and more held layers by 0.07 eV (3.3%), where the percentages are of those energies' mean size.", "method": "Plane-wave PAW DFT in our DFT code. rev-vdW-DF2 made the structures and vibrations, from starts that learned potentials proposed, and r²SCAN+rVV10, optB88-vdW and RPBE are single points on those structures. optB88-vdW is close kin to rev-vdW-DF2, so their agreement shows little. RPBE has no dispersion, so it binds large fragments too weakly, to the slab and to each other. A star marks what is adsorbed. Energies are electronic, with no zero-point energy unless they say so. PET-MAD ran with D3 dispersion. The slab is Ru100, with its lowest 50 atoms held, in a cell of 1.59 nm² by 25 Å, with a dipole correction. Its k-mesh is 2×2 shifted for structures and 3×3 shifted for energies, which are extrapolated from a Gaussian smearing of 0.2 eV. Each energy had a search for lower electronic states. rev-vdW-DF2's also tested for a magnet, and the other methods have spin only where it found one. In a bond or a structure the slab's atoms are marked (s) and the layer's (l), and z is from the slab's highest atom under the layer alone. Atoms count as bonded within 1.22 times the sum of their covalent radii plus 0.1 Å, and hollows of different stacking aren't told apart. Wavenumbers are with the slab held still, so by the reduced mass the stretch of a bond to one of its atoms is too low, by up to about half where that atom is much the lighter. The layer is held still too, so the stretch of a heavy atom's bond to one of its light atoms can be several times too low. The layer's copies are spectators, and whatever the equation names is added to them. Every structure has that same count, which stay whole on the slab but are arranged anew, and its energy is taken against the layer alone, as its own search arranged it, which needn't be the lowest way. What is added can squeeze the spectators into the rest of a small cell, which can cost more than on a wide face at this coverage. Only a metal atom that is added, bare or in a complex, may bond to spectators, and not if one of its ligands is their like. Any other bond to one counts as another species, and so as another step. Whether such a layer would form, or last at a process's temperature, isn't tested here. Each reactant and product is at its lowest found, in a cell of its own with the whole layer. But Ru(cod)(CO)3* was sought by landing the free molecule, so a lower form may lie behind a barrier. A path may pass through such a form, and the values still count from the given one.", "the_layer_alone_in_rev-vdW-DF2": {"copies_by_their_bonds": {"C to 1 Ru": 9, "C to 3 Ru": 3}}, "search": "The learned potential PET-MAD began 18 scans and 40 guesses with the bonds half made, tried tops in 64 further arrangements of the spectators, and refined the lowest. DFT tried 3 of its lowest paths, and a lower one may exist. Moves between sites, of the spectators too, are taken to be faster than the step.", "known_errors": ["Against 15 barriers of small molecules on Ru, Rh, Ir and NiAl, derived from measurements (three are those of functionals that match molecular beams, one of them RPBE), the mean absolute error was 0.41 eV (46% of the mean size) in rev-vdW-DF2, 0.50 (55%) in r²SCAN+rVV10, 0.35 (39%) in optB88-vdW and 0.16 (18%) in RPBE. On average rev-vdW-DF2 put the 7 from the gas 0.56 eV (77%) too low, the 5 splittings on the surface 0.29 eV (31%) too low and the 3 recombinations 0.28 eV (22%) too high. In rev-vdW-DF2, 29 differences between them of over 0.2 eV (0.87 on average) were 58% off, and 86% had the right sign. So rev-vdW-DF2 missed our pass mark (0.2 eV and 25%, with differences under 50% off and 85% right in sign). RPBE met it. Trends between faces are barely tested. No measured case had a halogen, a precursor or a large ligand, or was on Mo or a silicide.", "In all 26 whole reactions that were checked against tabulated enthalpies (of metal halides, carbonyls and RuO₄), all four methods put the way from the gaseous precursor to the film too far uphill, by a mean 1.6 to 1.9 eV a molecule (47% to 57% of the mean size). Their spread doesn't show this error, and how it's shared among the steps is unknown.", "That check is of clean faces. Among spectators only two values were checked, water's binding among O on Ru and CO's barrier to burning among O on Rh (with 0.44 of a layer, against the measured 0.5), and the mean absolute error was 0.18 eV (20% of the mean size) in rev-vdW-DF2, 0.33 (37%) in r²SCAN+rVV10, 0.18 (21%) in optB88-vdW and 0.27 (30%) in RPBE. These are too few for a pass.", "A lower arrangement may exist. A fragment that is no step's reactant has seldom had such a start.", "Of 161 random states and tops on covered faces, a search twice as long from another seed found one lower by over 0.1 eV for 29 (18%), by 1.12 eV at most, and only a higher one for 25. It found one for 1 of the 2 that had none.", "In 14 random cases with no spin in the narrower cells, VASP's r²SCAN+rVV10 gave the saddles' heights over their two ends within 0.008 eV of this program's on average (1.0% of their mean size), and 0.04 eV at worst."], "outcome": "The top is a saddle that was converged on DFT's forces, with a negative curvature along its mode. DFT relaxations from its two sides gave the structures before and after it. Those could stop at 0.05 eV/Å, so either may be a shelf and no true minimum.", "top_above_the_reactants_eV": {"covered": {"rev-vdW-DF2": 0.53, "r²SCAN+rVV10": 0.54, "optB88-vdW": 0.7, "RPBE": 0.95, "range": "0.42 eV, 62% of their mean size (0.17 eV without RPBE)"}, "clean": {"rev-vdW-DF2": 0.36, "r²SCAN+rVV10": 0.35, "optB88-vdW": 0.51, "RPBE": 0.68}}, "top_above_the_free_molecule_eV": {"covered": {"rev-vdW-DF2": -3.1, "r²SCAN+rVV10": -3.63, "optB88-vdW": -2.58, "RPBE": 1.82, "range": "5.45 eV, 196% of their mean size (1.05 eV without RPBE)", "signs": "differ, but only by RPBE's"}, "clean": {"rev-vdW-DF2": -3.75, "r²SCAN+rVV10": -4.44, "optB88-vdW": -3.43, "RPBE": -0.66}}, "rise_of_the_top_from_the_clean_face_eV": {"rev-vdW-DF2": 0.65, "r²SCAN+rVV10": 0.8, "optB88-vdW": 0.84, "RPBE": 2.48, "range": "1.83 eV, 153% of their mean size (0.19 eV without RPBE)", "signs": "agree"}, "entrance": "PET-MAD pressed the molecule through the layer onto the slab and lifted it off in several ways, and DFT relaxed only the highest point of the lowest one or two, with the height of its centre held and springs that keep its bonds from stretching far, which can raise it. A point whose layer then moved by over 0.8 Å is passed over, so the easiest way in may be lower. It lay 3.7 Å from the slab, and at -0.24 eV against the free molecule in rev-vdW-DF2. So no clear barrier over the gas was seen, but the potential may hide one further in. The layer moved by up to 0.4 Å in that relaxation, so a point further in may lie higher.", "rates": {"about": "By transition-state theory, at kT/h over the highest in free energy of the top and the two sides, with no tunnelling, diffusion or count of equivalent paths. Where two fragments meet, a constant is per site, and is to be multiplied by both coverages. The adsorbate's atoms vibrate harmonically on a rigid slab, with imaginary modes and those under 50 cm⁻¹ raised to that, which understates the entropy of what is loosely bound. They leave out the layer's own vibrations and the entropy of its arrangements. The products apart have no energy here, so no rise to them is counted.", "°C": [200, 300, 400], "forward": {"rev-vdW-DF2_zero_point_change_to_the_top_eV": -0.18, "rev-vdW-DF2_prefactor_over_the_top_at_300_°C_per_s": "1.5e+12", "log10_rate_constant_per_s": {"rev-vdW-DF2": [8.4, 9.1, 9.6], "r²SCAN+rVV10": [8.4, 9.1, 9.6], "optB88-vdW": [6.6, 7.6, 8.4], "RPBE": [4.0, 5.5, 6.5], "range": [4.4, 3.6, 3.1], "range_without_RPBE": [1.8, 1.5, 1.2]}}, "from_the_gas": {"about": "Of an ideal gas that is trapped at every collision, and then either leaves or takes this step, on 15 sites a nm². It assumes a free way to where the path begins, which may be a ready hole in the layer, so the real chance may be orders of magnitude lower.", "collisions_per_site_and_s_at_10_Pa": [4700.0, 4300.0, 4000.0], "log10_chance_per_collision_if_the_way_in_is_free": {"rev-vdW-DF2": [0.0, 0.0, 0.0], "r²SCAN+rVV10": [0.0, 0.0, 0.0], "optB88-vdW": [0.0, 0.0, 0.0], "RPBE": [-26.4, -23.2, -21.0], "range": [26.4, 23.2, 21.0], "range_without_RPBE": [0.0, 0.0, 0.0]}}}, "in_rev-vdW-DF2": {"apart": {"Ru(cod)(CO)3*": "Ru to 3 Ru; C to 3 Ru (×2); O to 1 Ru; C to 2 Ru", "H*": "H to 3 Ru"}, "along_the_path": {"before": {"eV_against_the_top_on_the_structures_mesh": -0.53, "parting_C12–H13_Å": 1.1, "bonded": "Ru to 3 Ru; C to 3 Ru (×2); O to 1 Ru; C to 2 Ru"}, "top": {"eV_against_the_top_on_the_structures_mesh": 0.0, "parting_C12–H13_Å": 1.55, "bonded": "Ru to 3 Ru; C to 1 Ru; H to 2 Ru; C to 3 Ru (×2); O to 1 Ru; C to 2 Ru"}, "after": {"eV_against_the_top_on_the_structures_mesh": -0.41, "parting_C12–H13_Å": 2.25, "bonded": "Ru to 3 Ru; C to 1 Ru; H to 3 Ru; C to 3 Ru (×3); O to 1 Ru"}}, "at_the_top": {"bonds_to_the_slab_Å": {"Ru1–Ru(s)": [2.78, 2.83, 2.83], "C12–Ru(s)": [2.22], "H13–Ru(s)": [1.8, 1.81], "C22–Ru(s)": [2.06, 2.06, 2.12], "C24–Ru(s)": [2.13, 2.29, 2.35], "O25–Ru(s)": [2.19], "C26–Ru(s)": [1.98, 2.03]}, "own_bonds_Å": {"Ru1–C2": 2.24, "Ru1–C4": 2.26, "C2–C4": 1.4, "C4–C6": 1.52, "C6–C9": 1.55, "Ru1–C12": 2.13, "C9–C12": 1.51, "Ru1–C14": 2.2, "C12–C14": 1.41, "C14–C16": 1.52, "C2–C19": 1.51, "C16–C19": 1.54, "Ru1–O23": 2.2, "C22–O23": 1.25, "Ru1–C24": 1.98, "C24–O25": 1.24, "Ru1–O27": 2.36, "C26–O27": 1.22}, "bader_charge_e": -0.8, "bader_charges_e": {"Ru1": 0.81, "C2": -0.1, "C4": -0.08, "C6": 0.05, "C9": 0.05, "C12": -0.23, "C14": -0.1, "C16": 0.05, "C19": 0.05, "C22": 0.46, "O23": -1.05, "C24": 0.48, "O25": -1.06, "C26": 0.57, "O27": -1.08}, "work_function_eV": {"the_layer_alone": 6.45, "with_it": 5.68}, "wavenumbers_cm-1": "430i 68 82 98 122 133 138 156 175 207 231 234 242 266 279 285 314 332 337 340 360 367 375 388 410 423 426 466 475 502 505 536 567 658 678 741 782 794 810 836 857 867 890 968 978 985 1008 1043 1076 1153 1166 1187 1207 1221 1238 1256 1275 1285 1313 1329 1366 1398 1417 1422 1428 1435 1454 1468 1488 1595 2755 2920 2950 2958 2966 3000 3001 3017 3043 3059 3074", "to_the_nearest_spectators_Å": ["H11–O(l) 2.17", "H18–O(l) 2.60", "H13–C(l) 2.71"], "structure_Å": "Ru1 0.00 0.00 2.35; C2 0.30 -0.10 4.57; H3 1.08 0.64 4.74; C4 -1.00 0.37 4.34; H5 -1.13 1.46 4.33; C6 -2.26 -0.46 4.53; H7 -3.09 0.22 4.79; H8 -2.11 -1.12 5.39; C9 -2.67 -1.27 3.28; H10 -3.09 -2.25 3.56; H11 -3.46 -0.73 2.76; C12 -1.52 -1.49 2.32; H13 -2.38 -2.15 1.21; C14 -0.33 -2.15 2.72; H15 0.30 -2.67 1.97; C16 -0.09 -2.60 4.15; H17 -1.06 -2.86 4.61; H18 0.51 -3.52 4.13; C19 0.65 -1.52 4.97; H20 0.45 -1.65 6.05; H21 1.73 -1.65 4.83; C22 1.04 2.26 1.34; O23 0.93 1.98 2.55; C24 -1.58 0.93 1.60; O25 -2.63 1.41 2.04; C26 2.47 -0.69 1.43; O27 2.27 -0.58 2.62; Ru(s) -1.55 -0.94 0.18; Ru(s) 1.12 -0.92 -0.08; Ru(s) -0.29 1.45 -0.01; Ru(s) -3.00 -3.24 -0.10; Ru(s) 2.49 1.49 0.00; Ru(s) 1.10 3.84 0.03; Ru(s) -2.97 1.49 -0.12; Ru(s) 3.84 -0.91 0.01; O(l) -5.54 -0.12 2.56; O(l) 2.35 -4.48 2.57; C(l) -2.86 -4.81 1.43"}}, "notes": ["In RPBE the reactant lies above the free molecule at this structure, so barriers and rates from that state mean little there."], "notes_on_the_results": {"doubts": ["Ru(cod)(CO)3* has a ligand that touches its Ru only by another atom than the usual C, which is 2.71 Å away.", "Ru(cod)(CO)3* has a ligand that touches its Ru only by another atom than the usual C, which is 2.76 Å away.", "Ru(cod)(CO)3* on the clean face has a ligand that touches its Ru only by another atom than the usual C, which is 2.65 Å away.", "Ru(cod)(CO)3* on the clean face has a ligand that touches its Ru only by another atom than the usual C, which is 2.76 Å away."]}, "run_times": ["a search for a fragment's layers with the learned potential PET-MAD (162 atoms): 6,387 s on 16 vCPUs (Intel Xeon).", "anneals by molecular dynamics, and relaxations with a learned potential, and not DFT (124 atoms): 108 s on one shared H100.", "relaxations with a learned potential, and not DFT (124 atoms): 2 s on one shared H100.", "rev-vdW-DF2 relaxation of a slab in our DFT code, 4 runs (124 atoms): 232 to 694 s each on 16 vCPUs (AMD EPYC).", "rev-vdW-DF2 single point on a slab in our DFT code, with a search for lower electronic states, 3 runs (124 to 151 atoms): 62 to 3,045 s each on 16 vCPUs (AMD EPYC, Intel Xeon).", "a search for a fragment's poses with the learned potential PET-MAD (127 atoms): 1,693 s on 16 vCPUs (Intel Xeon).", "a search for a step's saddles with the learned potential PET-MAD, 2 runs (127 to 151 atoms): 1,979 to 3,448 s each on 16 vCPUs (AMD EPYC, Intel Xeon).", "a search for a fragment's poses among spectators with the learned potential PET-MAD (151 atoms): 2,486 s on 16 vCPUs (Intel Xeon).", "rev-vdW-DF2 search for a saddle and its ends in our DFT code, with the learned potential PET-MAD choosing the steps (151 atoms): 8,579 s on 16 vCPUs (Intel Xeon).", "r²SCAN+rVV10 single point on a slab in our DFT code, with a search for lower electronic states, 2 runs (124 to 151 atoms): 342 to 1,553 s each on 16 vCPUs (AMD EPYC, Intel Xeon).", "optB88-vdW single point on a slab in our DFT code, with a search for lower electronic states, 2 runs (124 to 151 atoms): 107 to 219 s each on 16 vCPUs (AMD EPYC, Intel Xeon).", "RPBE single point on a slab in our DFT code, with a search for lower electronic states, 2 runs (124 to 151 atoms): 288 to 328 s each on 16 vCPUs (Intel Xeon).", "rev-vdW-DF2 force constants of an adsorbate by finite differences in our DFT code, 5 runs (151 atoms): 1,153 to 2,159 s each on 16 vCPUs (AMD EPYC, Intel Xeon)."]}